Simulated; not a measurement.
{"formula": "MgCo5MnO12", "space_group": "P1", "property": "refractive index and optical absorption", "method": {"name": "r²SCAN+U+rVV10 by independent particles, moved to HSE06's gap, without excitons, local fields, phonons or spin–orbit coupling", "program": "dft", "known_error": "We have no test on magnets, and in our tests on 54 other crystals with direct gaps over 1.2 eV, it missed the refractive index measured below the gap by 3% on average."}, "notes": ["In a magnet one shift for all transitions is crude, and those within an ion's own shell, which colour many such crystals, are missing. Local fields would lower the index and the absorption most for light polarised perpendicular to its layers. In our tests on four layered semiconductors, that index less the one within the layers was 0.2 to 0.6 too high, so a large birefringence may be half the real one, and a small one many times too small or of the wrong sign.", "The onsets share the error of HSE06's gap. In our tests on 44 magnetic insulators of 3d metals, HSE06 missed the measured gap, mostly an edge of absorption, by 0.7 eV on average, and was usually too wide.", "Coordinates of k are in the reciprocal axes of the conventional cell.", "The remaining notes are on the crystal's structure and ground state.", "In our tests on oxides, the gap in r²SCAN with a U missed measured ones by 0.5 eV on average, and was about as often too wide as too narrow.", "r²SCAN+U+rVV10 can choose the wrong magnetic order, or give one to a crystal that really has none."], "caution": "The crystal's structure or ground state is in some doubt; see the notes after the results.", "values": {"refractive_index_at_long_wavelengths": 2.59, "electronic_permittivity": 6.7, "refractive_index_at_589_nm": 2.87, "refractive_index_at_589_nm_by_polarisation": {"perpendicular to the ab plane": 2.39, "nearly perpendicular to the ac plane": 3.07, "along a": 3.09}, "birefringence_at_long_wavelengths": 0.524, "birefringence_at_589_nm": 0.698, "abbe_number": null, "onset_of_direct_absorption_at_1_per_μm_eV": 2.55, "onset_above_band_gap_eV": 0.11, "onset_of_direct_absorption_at_10_per_μm_eV": 2.67, "direct_absorption_at_589_nm_per_μm": 0, "efficiency_of_an_ideal_solar_cell_0.5_μm_thick_by_direct_absorption_percent": 10.8}, "structure": {"cell": {"a": 4.843, "b": 4.846, "c": 9.36, "alpha": 80.11, "beta": 85.14, "gamma": 60.02}, "sites": [["Mg", "1a", 0.0104, -0.008, -0.0014], ["Co", "1a", 0.0078, 0.5695, 0.261], ["Co", "1a", 0.0089, 0.0859, 0.7169], ["Co", "1a", 0.342, 0.9056, 0.2578], ["Co", "1a", 0.6727, 0.2396, 0.261], ["Co", "1a", 0.6756, 0.7461, 0.7362], ["Mn", "1a", 0.3423, 0.4138, 0.7335], ["O", "1a", 0.0031, 0.2687, 0.1498], ["O", "1a", 0.0106, 0.7285, 0.8408], ["O", "1a", 0.0086, 0.455, 0.6289], ["O", "1a", 0.0055, 0.8721, 0.3587], ["O", "1a", 0.3301, 0.6146, 0.1498], ["O", "1a", 0.3409, 0.2084, 0.3581], ["O", "1a", 0.3243, 0.0458, 0.8409], ["O", "1a", 0.3484, 0.7755, 0.6286], ["O", "1a", 0.6773, 0.5359, 0.3581], ["O", "1a", 0.6688, 0.1153, 0.6289], ["O", "1a", 0.6865, 0.9417, 0.1495], ["O", "1a", 0.6931, 0.3595, 0.8408]], "relaxed_in": "r²SCAN+U+rVV10 (U = 2.3 eV on Co and 1.7 eV on Mn)", "starting_structure": "a calculated one from the Materials Project"}, "ground_state": {"method": "r²SCAN+U+rVV10", "program": "dft", "energy_above_hull_meV_per_atom": 130, "magnetic_order": "ferrimagnetic", "kind_of_order_is_decided_in_this_method": false}, "notes_on_the_results": {"notes": ["Every transition is moved up by 1.03 eV, which makes the least direct gap 2.54 eV, as in HSE06. The band gap in HSE06 is 2.44 eV, and without phonons nothing is absorbed between the two. The calculated cell is nearly 3 copies of a smaller one, whose bands it folds together, so the least direct gap here may be an indirect gap of that smaller cell.", "The transition across r²SCAN+U+rVV10's least direct gap, at the zone-boundary point k = (0.5, 0, −0.5) in this cell's folded zone, is weak: its Kane energy 2|p|²/m is 0.08 eV, as a mean over polarisations. The first transition at that point whose mean Kane energy is 1 eV or more lies 1.75 eV higher.", "Some polarisation reaches 1 per μm at 2.54 eV, and at 2.64 eV all of them do, a spread of 0.10 eV. The first polarisation lies at 8° from a and the last nearly perpendicular to the ab plane, 87° apart.", "Up to 10 eV, the mean ε₂, smoothed by 0.1 eV, has peaks of 8.0 at 4.3 eV and 11 at 5.6 eV.", "The mean index rises by 0.4781 from 656 to 486 nm, for an Abbe number of 3.9, which doesn't count, since the crystal absorbs at or near those wavelengths.", "Sunlight (AM1.5G) offers 6.9 mA/cm² above the band gap of 2.44 eV, of which a film 500 nm thick on a mirror, with no reflection at its front, absorbs 5.5 by direct transitions. With only the radiative loss of a perfect absorber with that gap, a film's efficiency would be 10.8%.", "The remaining notes are on the crystal's structure and ground state.", "The magnetic order is undecided, since the lowest states are too close to rank with confidence."]}, "run_times": {"this_property": ["HSE06 single point with band energies (19 atoms, 50 k-points, bands at 8 k-points, spin-polarised): 1.8 min on 16 vCPUs (AMD EPYC).", "r²SCAN+U+rVV10 single point with independent-particle optics (19 atoms, 224 k-points, 169 bands, k·p interpolation between the k-points, spin-polarised): 4.5 min on 16 vCPUs (Intel Xeon).", "r²SCAN+U+rVV10 single point with independent-particle optics (19 atoms, 224 k-points, 1 k-point for the optics, 56 empty bands, spin-polarised): 5.8 min on 16 vCPUs (AMD EPYC).", "Together these used 3.2 vCPU-hours."]}}